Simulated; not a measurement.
{"material": "amorphous SiO₂/largely crystalline HfO₂ with an oxide layer of 50% Al and 50% Be, at 3.6×10¹⁴ cations/cm²", "family": "thinner and thicker dipole layers between amorphous silica and largely crystalline hafnia", "design": {"dopant": "Be", "codopant": "Al", "share": 50, "cations": 4}, "added_cations_1e14_per_cm2": {"Al": 1.81, "Be": 1.81}, "method": "Learned potentials made this structure. NEP89 quenched the two films, and PET-MAD relaxed them, and then, with every mass set to 25 u, melted the middle of the stack at 5000 K, held it at 3200 K for 4.5 ps, cooled it to 1400 K in 9 ps and then to 100 K, and relaxed it. r²SCAN at 500 eV (PAW, Γ point, dipole correction) then relaxed it for up to 12 steps, towards 0.12 eV/Å. Atoms tagged 0 stayed where the potentials put them, and those tagged 2 moved as one body. The undoped stacks' and crystalline oxides' values were calculated beforehand in the DFT code, with the same PAW files. A threshold shift is the vacuum step of a blank, which is the same stack with a layer of HfO₂, less this stack's. The blank's layer has as many cations as this one. What HSE06 adds to the blank is taken from a blank with eight. No cell was tested for whether bonds still join the silica to the hafnia.", "check_against_measurements": "At this dose the method failed its check. With La, Al and Y, mean shifts from the blank were 0.165 V off, where predicting no shift gives 0.166, though the three came out in the measured order. From the stack with no layer, which wasn't the check's zero, they were 0.05 V off. The measured values were interpolated or scaled from other doses, and the other elements and quantities are unchecked at this one. Measured with Al alone, in other stacks: +40 mV for each 10¹⁴/cm² (Suarez-Segovia et al., IEEE Electron Device Letters), and +0.12 V for 0.56 nm of its oxide (Zheng et al., IEEE Transactions on Electron Devices, 2022). No measured shift was compared for Be.", "limits": "There is no silicon channel, gate metal or fixed charge, and the layer was put at the interface by hand. The potentials have no explicit long-range electrostatics. PET-MAD's energies favour large dipoles more than r²SCAN's do, so it probably exaggerates differences between layers. The slab's free faces can set its gap. The melt's height is fixed by an assumed volume for each oxide, which the added thickness mostly repeats.", "note": "This is one small glass. Its step scatters from glass to glass by 0.6 to 1.2 V, depending on the layer, so only the mean of many is a prediction. A state's shares are as the DFT code divides it among the atoms, and another division would give other shares.", "zero_of_the_shifts": "The blank only adds HfO₂ to HfO₂, which should shift nothing, yet its vacuum step lies 0.21 ± 0.05 V from that of the stack with no layer, for an unknown cause. So the zero of these shifts is unsure by about that much, and those from the blank were mostly more negative than the measured ones.", "threshold_shift_of_all_cells_V": {"mean": 0.135, "standard_error": 0.071, "cells": 126, "mean_from_the_stack_with_no_layer": 0.341}, "r2SCAN": {"vacuum_step_hafnia_less_silica_eV": -2.823, "slab_gap_eV": 3.299, "highest_filled_state_shares": {"Si": 0.04, "O": 0.94, "Hf": 0.0, "Al": 0.0, "Be": 0.02}, "lowest_empty_state_shares": {"Si": 0.0, "O": 0.4, "Hf": 0.6, "Al": 0.0, "Be": 0.0}, "threshold_shift_V": 1.002, "largest_force_left_eV_per_angstrom": 0.095, "dopants": {"Al": {"effective_coordination_number": 3.98, "oxygen_bond_angstrom": 1.768, "share_of_its_oxygens_on_Si": 0.57, "share_of_its_oxygens_on_Hf": 0.43}, "Be": {"effective_coordination_number": 2.82, "oxygen_bond_angstrom": 1.532, "share_of_its_oxygens_on_Si": 1.0, "share_of_its_oxygens_on_Hf": 0.17}}, "Si_O_Si_bridges": 41, "oxygens_on_one_Si": 13, "O_O_bonds": 0}, "structure_from_the_learned_potentials": {"cell_angstrom": [10.5, 10.5, 27.0], "elements": "Si Si Si O O O O O Si O O O O O O O O O Si O Si O O O Si O O O O O Si O Si O O Si Si O Si Si Si O O O Si O O O Si O O Si O Si Si O O O O O O O O Si O O O Si Si O Si Si Hf O O Hf Hf O Hf O O O O O O Hf O Hf O Hf Hf O O Hf Hf O O O O Hf O O Hf O O O O Hf Hf Hf O Hf O O O O O Hf O O O O O Hf O Hf Hf O Hf O O O Hf O Hf O O O O O Hf O O O Al Be O O O O Al Be O", "tags": "101000110010010110110100101010110101100011110110011011010001100101011000122122212221121222221212122211121121112211112121112121221111222221211121111111111", "positions_angstrom": [[3.612, 7.931, 13.067], [5.356, 6.507, 5.735], [5.691, 1.344, 8.926], [4.18, 5.397, 5.574], [1.628, 4.806, 5.503], [1.114, 8.47, 7.67], [6.624, 10.225, 14.813], [5.87, 4.497, 12.058], [8.049, 5.33, 5.947], [6.78, 2.412, 8.4], [1.496, 2.555, 12.483], [6.089, 2.103, 5.883], [2.906, 4.525, 7.799], [3.592, 4.739, 13.082], [0.042, 10.028, 5.871], [9.423, 2.168, 12.57], [5.696, 10.106, 11.541], [6.75, 5.894, 5.142], [2.901, 5.581, 9.084], [3.486, 0.892, 12.204], [1.043, 8.726, 6.077], [5.462, 8.052, 9.645], [2.514, 9.02, 5.518], [9.442, 9.755, 8.203], [0.521, 1.726, 9.364], [4.476, 9.098, 7.422], [2.484, 8.65, 12.101], [7.927, 3.803, 6.456], [0.739, 9.068, 10.212], [8.487, 1.21, 6.652], [0.224, 4.676, 10.334], [1.874, 1.18, 10.119], [0.017, 8.71, 8.827], [8.039, 6.797, 16.225], [3.513, 2.834, 5.862], [2.017, 1.246, 11.73], [9.589, 0.784, 11.791], [0.571, 7.324, 5.417], [4.574, 1.642, 6.235], [4.758, 7.742, 8.256], [4.021, 4.288, 14.57], [9.763, 1.092, 10.22], [6.412, 10.457, 9.131], [5.932, 1.829, 12.77], [0.358, 5.767, 5.856], [0.609, 3.284, 9.638], [0.742, 0.133, 12.204], [5.62, 6.753, 7.318], [9.351, 6.058, 8.382], [1.444, 5.671, 9.889], [9.291, 5.043, 9.64], [4.083, 9.208, 5.841], [3.904, 5.098, 10.296], [0.095, 3.252, 12.961], [9.804, 0.37, 7.075], [9.596, 7.445, 9.145], [4.896, 7.964, 5.116], [0.142, 5.61, 7.477], [4.504, 1.344, 7.84], [4.976, 1.881, 10.285], [4.434, 6.899, 12.129], [0.369, 1.413, 7.779], [4.37, 0.25, 5.417], [4.51, 5.308, 11.814], [9.456, 5.36, 5.121], [10.346, 8.13, 12.607], [3.315, 7.041, 8.422], [0.954, 8.922, 11.799], [5.03, 1.115, 11.682], [8.207, 6.273, 7.268], [3.06, 4.377, 6.175], [7.349, 2.369, 6.864], [9.962, 7.771, 16.403], [9.843, 5.235, 21.828], [6.347, 8.041, 21.883], [8.188, 0.165, 17.769], [1.097, 9.193, 21.452], [9.845, 10.484, 21.829], [8.094, 3.942, 21.457], [9.829, 6.497, 18.239], [1.095, 7.723, 20.061], [1.094, 5.198, 19.87], [2.844, 5.235, 21.823], [1.427, 3.34, 17.199], [9.021, 8.864, 15.057], [2.845, 1.359, 20.353], [1.22, 8.785, 16.181], [8.097, 9.192, 21.456], [6.342, 2.792, 21.884], [6.344, 1.356, 20.358], [1.094, 3.943, 21.451], [8.093, 2.471, 20.07], [6.663, 4.07, 17.118], [2.846, 6.609, 20.353], [8.002, 5.448, 17.698], [4.603, 10.448, 19.871], [6.794, 9.255, 17.399], [2.846, 8.045, 21.879], [4.6, 5.199, 19.872], [4.595, 3.942, 21.454], [4.1, 5.456, 15.765], [2.88, 6.084, 18.065], [1.177, 10.157, 17.736], [8.096, 7.722, 20.067], [9.736, 9.241, 17.769], [4.656, 8.96, 13.706], [8.094, 5.195, 19.873], [6.683, 8.386, 15.504], [2.814, 7.468, 16.256], [2.855, 2.039, 16.505], [4.598, 7.723, 20.065], [9.843, 1.356, 20.356], [2.79, 7.334, 14.312], [10.414, 3.375, 14.556], [1.094, 0.989, 16.157], [6.238, 6.34, 18.275], [8.094, 10.446, 19.874], [6.113, 2.264, 16.334], [6.344, 5.233, 21.83], [9.95, 1.254, 18.204], [2.934, 8.978, 17.886], [10.497, 4.541, 11.957], [1.093, 10.448, 19.869], [10.122, 2.477, 16.347], [9.848, 8.044, 21.879], [4.731, 9.912, 17.7], [4.599, 9.193, 21.454], [1.093, 2.472, 20.062], [0.906, 5.131, 17.769], [2.972, 3.134, 14.905], [4.546, 0.807, 16.255], [4.397, 3.156, 17.328], [6.346, 6.606, 20.357], [4.596, 2.473, 20.064], [9.844, 6.607, 20.355], [6.346, 10.483, 21.832], [2.846, 10.485, 21.822], [8.156, 1.682, 16.303], [2.843, 2.795, 21.877], [7.188, 8.152, 13.394], [4.745, 5.071, 17.695], [2.785, 0.986, 18.28], [9.845, 2.794, 21.881], [9.548, 4.134, 17.327], [8.859, 8.722, 13.312], [5.937, 9.399, 10.07], [0.958, 6.296, 16.191], [4.785, 8.213, 16.374], [8.595, 10.171, 12.307], [6.351, 1.174, 18.18], [6.174, 9.638, 13.182], [5.934, 3.33, 13.035], [5.53, 3.531, 14.621]]}, "structure_after_r2SCAN": {"cell_angstrom": [10.5, 10.5, 27.0], "elements": "Si Si Si O O O O O Si O O O O O O O O O Si O Si O O O Si O O O O O Si O Si O O Si Si O Si Si Si O O O Si O O O Si O O Si O Si Si O O O O O O O O Si O O O Si Si O Si Si Hf O O Hf Hf O Hf O O O O O O Hf O Hf O Hf Hf O O Hf Hf O O O O Hf O O Hf O O O O Hf Hf Hf O Hf O O O O O Hf O O O O O Hf O Hf Hf O Hf O O O Hf O Hf O O O O O Hf O O O Al Be O O O O Al Be O", "tags": "101000110010010110110100101010110101100011110110011011010001100101011000122122212221121222221212122211121121112211112121112121221111222221211121111111111", "positions_angstrom": [[3.765, 7.918, 12.957], [5.356, 6.507, 5.735], [5.708, 1.324, 8.9], [4.18, 5.397, 5.574], [1.628, 4.806, 5.503], [1.114, 8.47, 7.67], [6.772, 10.168, 14.757], [5.992, 4.461, 11.942], [8.049, 5.33, 5.947], [6.78, 2.412, 8.4], [1.589, 2.536, 12.416], [6.089, 2.103, 5.883], [2.906, 4.525, 7.799], [3.71, 4.726, 12.961], [0.042, 10.028, 5.871], [9.532, 2.113, 12.578], [5.812, 10.085, 11.49], [6.75, 5.894, 5.142], [2.926, 5.579, 9.064], [3.568, 0.846, 12.191], [1.043, 8.726, 6.077], [5.47, 8.047, 9.64], [2.514, 9.02, 5.518], [9.442, 9.755, 8.203], [0.592, 1.723, 9.344], [4.476, 9.098, 7.422], [2.627, 8.624, 11.989], [7.927, 3.803, 6.456], [0.778, 9.059, 10.192], [8.487, 1.21, 6.652], [0.265, 4.669, 10.301], [1.958, 1.167, 10.073], [0.017, 8.71, 8.827], [8.171, 6.702, 16.056], [3.513, 2.834, 5.862], [2.115, 1.222, 11.68], [9.705, 0.746, 11.774], [0.571, 7.324, 5.417], [4.574, 1.642, 6.235], [4.758, 7.742, 8.256], [4.137, 4.27, 14.44], [9.855, 1.075, 10.214], [6.441, 10.44, 9.069], [6.03, 1.79, 12.731], [0.358, 5.767, 5.856], [0.672, 3.278, 9.62], [0.856, 0.102, 12.178], [5.62, 6.753, 7.318], [9.351, 6.058, 8.382], [1.489, 5.669, 9.895], [9.322, 5.029, 9.632], [4.083, 9.208, 5.841], [3.98, 5.097, 10.227], [0.194, 3.231, 12.904], [9.804, 0.37, 7.075], [9.602, 7.442, 9.157], [4.896, 7.964, 5.116], [0.142, 5.61, 7.477], [4.504, 1.344, 7.84], [5.01, 1.845, 10.273], [4.616, 6.879, 12.062], [0.369, 1.413, 7.779], [4.37, 0.25, 5.417], [4.642, 5.294, 11.708], [9.456, 5.36, 5.121], [10.505, 8.092, 12.598], [3.315, 7.041, 8.422], [1.081, 8.894, 11.754], [5.11, 1.072, 11.657], [8.207, 6.273, 7.268], [3.06, 4.377, 6.175], [7.349, 2.369, 6.864], [10.093, 7.698, 16.27], [9.968, 5.153, 21.656], [6.471, 7.96, 21.711], [8.311, 0.08, 17.589], [1.221, 9.111, 21.28], [9.97, 10.403, 21.657], [8.219, 3.86, 21.285], [9.952, 6.428, 18.073], [1.22, 7.641, 19.89], [1.218, 5.116, 19.698], [2.968, 5.153, 21.652], [1.556, 3.249, 17.086], [9.138, 8.827, 14.978], [2.97, 1.277, 20.182], [1.337, 8.715, 16.042], [8.222, 9.11, 21.285], [6.467, 2.71, 21.712], [6.469, 1.274, 20.187], [1.219, 3.861, 21.28], [8.217, 2.389, 19.898], [6.79, 3.983, 16.96], [2.97, 6.527, 20.182], [8.127, 5.36, 17.529], [4.728, 10.366, 19.699], [6.925, 9.153, 17.29], [2.971, 7.963, 21.707], [4.725, 5.117, 19.7], [4.72, 3.861, 21.282], [4.227, 5.426, 15.641], [3.01, 6.013, 17.923], [1.298, 10.094, 17.571], [8.22, 7.64, 19.896], [9.863, 9.168, 17.634], [4.796, 8.946, 13.622], [8.219, 5.114, 19.702], [6.805, 8.294, 15.398], [2.94, 7.407, 16.12], [2.975, 1.97, 16.323], [4.722, 7.641, 19.894], [9.967, 1.275, 20.184], [2.932, 7.297, 14.183], [10.54, 3.382, 14.496], [1.217, 0.918, 15.986], [6.37, 6.26, 18.108], [8.219, 10.364, 19.702], [6.239, 2.179, 16.144], [6.469, 5.151, 21.659], [10.072, 1.17, 18.047], [3.054, 8.924, 17.738], [10.545, 4.519, 11.924], [1.218, 10.366, 19.698], [10.246, 2.41, 16.223], [9.973, 7.962, 21.708], [4.85, 9.859, 17.533], [4.723, 9.111, 21.282], [1.217, 2.39, 19.891], [1.037, 5.053, 17.602], [3.068, 3.138, 14.781], [4.657, 0.743, 16.072], [4.527, 3.077, 17.16], [6.471, 6.524, 20.186], [4.72, 2.391, 19.892], [9.969, 6.526, 20.184], [6.47, 10.401, 21.661], [2.971, 10.403, 21.65], [8.288, 1.625, 16.155], [2.968, 2.713, 21.706], [7.319, 8.102, 13.31], [4.88, 4.978, 17.545], [2.916, 0.924, 18.109], [9.97, 2.712, 21.709], [9.685, 4.061, 17.205], [8.988, 8.669, 13.235], [5.998, 9.383, 10.014], [1.091, 6.221, 16.035], [4.904, 8.164, 16.245], [8.707, 10.124, 12.264], [6.468, 1.088, 18.001], [6.328, 9.612, 13.111], [6.056, 3.305, 12.92], [5.639, 3.514, 14.496]]}, "run_times": ["melt and quench of 2 cells with the learned potential PET-MAD, 64 runs (153 atoms): 2,022 to 5,559 s each on 4 vCPUs (AMD EPYC, Intel Xeon).", "r²SCAN relaxation, 128 runs (153 atoms): 87 to 717 s each on 16 vCPUs (AMD EPYC, Intel Xeon).", "HSE06 single point, 4 runs (153 atoms): 352 to 826 s each on 16 vCPUs (AMD EPYC, Intel Xeon)."]}